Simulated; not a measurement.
{"material": "amorphous Ga₀.₉In₀.₁O₁.₅ on 4H-SiC", "family": "amorphous insulators on GaN and silicon carbide", "design": {"channel": "4H-SiC", "host": "Ga", "guest": "In", "share": 0.1, "nitrogen": 0}, "what": "one cell of amorphous Ga₀.₉In₀.₁O₁.₅", "formula": "Ga45In5O75", "method": "Quenched from the melt with the learned potential PET-MAD, which also gave the vibrations, and relaxed with its cell in r²SCAN (our DFT code). The gap with vibrations is from one snapshot, so its difference from the gap at rest is noisy. A gap is at Γ. It passes over one filled level for every 20 anions, and up to as many empty ones that are spread over fewer than ten atoms. The optical permittivity is from r²SCAN in VASP.", "check_against_measurements": {"summary": "Barriers for holes were compared with 18 photoemission values from three groups, mostly of simple oxides on GaN. A change of insulator within one group's values was 0.63 eV off, against 1.03 eV for predicting no change, but among the metal oxides alone it was hardly better than predicting no change. Barriers for electrons failed the same check (1.6 eV off, no better than no change), and oxynitrides, the interface's own dipole and the other properties are unchecked.", "properties": {"barrier for holes": {"bar": "missed, with an error in a change of 0.63 eV, where 0.5 was allowed and predicting no change gives 1.03", "least_change_taken_as_resolved": "0.65 eV"}}, "failed": {"barrier for electrons": "an error in a change of 1.63 eV, against a bar of 0.50 and 1.60 for predicting no change"}}, "known_limit": "Against 12 measured cases on GaN and SiC, ten of this method's conduction edges were within about 0.8 eV, as often high as low. MgO's was about 3 eV too low, and that of an oxide of Al and Ti 1.5 eV too high. So a change in the barrier for electrons between insulators was no better than predicting none.", "caveats": ["By our own rule, a cell is partly crystallised if its cations' strongest Bragg peak is over half a perfect crystal's. Glassy ones have 0.15 to 0.4 of it, and some lie between.", "The hybrid's gaps of these glasses can miss those of real films by about 2 eV either way. Silica's is 9.9 eV against a measured 8.9 (Afanas'ev and Stesmans, 2000), and MgO's barriers on GaN are 2.3 eV for holes and 0.1 for electrons, against a measured 1.2 and 2.8 (Supardan and colleagues, 2019)."], "quench_ps": 15.0, "partly_crystallised": false, "density_g_cm3": 5.121, "optical_permittivity_zz": 3.475, "gap_ev": {"r2scan": 2.41, "hse06": 3.544, "dielectric_dependent_pbe0": 4.656, "dielectric_dependent_pbe0_with_vibrations": 4.367}, "cations": {"Ga": {"anions_around": 4.444, "median_bond_angstrom": 1.877}, "In": {"anions_around": 5.8, "median_bond_angstrom": 2.162}}, "largest_force_left_ev_angstrom": 0.051, "structure_from_learned_potential": {"lattice_angstrom": [[11.677, 0.0, 0.0], [0.0, 11.677, 0.0], [0.0, 0.0, 11.677]], "sites_fractional": [["In", 0.6517, 0.8633, 0.1356], ["O", 0.0637, 0.199, 0.4316], ["O", 0.3191, 0.3579, 0.2992], ["O", 0.8806, 0.4629, 0.2217], ["O", 0.4147, 0.4827, 0.0399], ["O", 0.8692, 0.6384, 0.5302], ["O", 0.0144, 0.6671, 0.6897], ["Ga", 0.5157, 0.0566, 0.5525], ["O", 0.3756, 0.9898, 0.6841], ["O", 0.9179, 0.0616, 0.5625], ["O", 0.3867, 0.5299, 0.4812], ["O", 0.0301, 0.9371, 0.1734], ["O", 0.0097, 0.8672, 0.5802], ["O", 0.1231, 0.9705, 0.3868], ["Ga", 0.1126, 0.3797, 0.6348], ["O", 0.6088, 0.9784, 0.6598], ["Ga", 0.9912, 0.1025, 0.9016], ["Ga", 0.1477, 0.0181, 0.2344], ["In", 0.5642, 0.3347, 0.6466], ["Ga", 0.7181, 0.977, 0.3701], ["O", 0.0684, 0.3679, 0.2613], ["Ga", 0.0582, 0.2571, 0.13], ["Ga", 0.9262, 0.2104, 0.5083], ["Ga", 0.3589, 0.7731, 0.8767], ["Ga", 0.3836, 0.0903, 0.3205], ["In", 0.7288, 0.0975, 0.762], ["Ga", 0.6585, 0.8363, 0.6101], ["O", 0.1523, 0.6722, 0.4616], ["O", 0.6104, 0.6056, 0.9045], ["Ga", 0.7458, 0.5186, 0.9163], ["Ga", 0.9696, 0.9409, 0.4412], ["Ga", 0.8465, 0.8916, 0.9414], ["O", 0.8077, 0.517, 0.7688], ["O", 0.6068, 0.8754, 0.3156], ["Ga", 0.5342, 0.6443, 0.292], ["In", 0.8652, 0.3422, 0.7573], ["Ga", 0.7817, 0.571, 0.1623], ["O", 0.8263, 0.948, 0.7773], ["O", 0.7673, 0.3645, 0.9365], ["O", 0.8361, 0.8593, 0.1265], ["Ga", 0.5258, 0.5975, 0.0414], ["O", 0.286, 0.1709, 0.4134], ["Ga", 0.958, 0.9686, 0.6895], ["O", 0.9611, 0.3298, 0.6014], ["Ga", 0.8626, 0.3113, 0.2671], ["O", 0.1099, 0.5987, 0.9212], ["Ga", 0.3738, 0.0108, 0.0569], ["O", 0.6919, 0.8507, 0.9529], ["O", 0.258, 0.3173, 0.6726], ["O", 0.8701, 0.0054, 0.3366], ["Ga", 0.1751, 0.2952, 0.3574], ["Ga", 0.4793, 0.968, 0.7973], ["O", 0.3543, 0.9359, 0.9192], ["Ga", 0.0191, 0.7151, 0.5239], ["Ga", 0.6496, 0.2359, 0.3738], ["O", 0.3695, 0.171, 0.0164], ["O", 0.7181, 0.0393, 0.1969], ["O", 0.5638, 0.3428, 0.4563], ["O", 0.3878, 0.7063, 0.02], ["Ga", 0.1556, 0.6585, 0.7649], ["O", 0.1635, 0.1743, 0.2142], ["O", 0.0657, 0.9979, 0.8041], ["Ga", 0.9823, 0.6728, 0.9926], ["Ga", 0.3128, 0.1687, 0.6697], ["O", 0.2144, 0.5309, 0.1358], ["O", 0.5135, 0.5073, 0.6652], ["O", 0.7238, 0.7348, 0.7138], ["O", 0.9557, 0.7894, 0.3805], ["Ga", 0.858, 0.6406, 0.6892], ["Ga", 0.0962, 0.4339, 0.9168], ["O", 0.5112, 0.1725, 0.2779], ["O", 0.5206, 0.7717, 0.5548], ["O", 0.6454, 0.0942, 0.4539], ["O", 0.3131, 0.6084, 0.8414], ["O", 0.0178, 0.6627, 0.1489], ["Ga", 0.6384, 0.7492, 0.8485], ["O", 0.4116, 0.7259, 0.3381], ["O", 0.6289, 0.6185, 0.4232], ["Ga", 0.5926, 0.1205, 0.1523], ["O", 0.0372, 0.3986, 0.7823], ["Ga", 0.3474, 0.4579, 0.1822], ["O", 0.0282, 0.4015, 0.0507], ["O", 0.274, 0.1259, 0.818], ["Ga", 0.0462, 0.5021, 0.179], ["O", 0.9185, 0.1948, 0.1724], ["O", 0.7998, 0.6859, 0.2652], ["O", 0.2046, 0.5347, 0.6663], ["Ga", 0.2419, 0.2228, 0.9327], ["O", 0.9531, 0.7883, 0.9001], ["Ga", 0.4399, 0.4097, 0.3899], ["O", 0.3093, 0.9994, 0.2049], ["O", 0.591, 0.6927, 0.1516], ["Ga", 0.9436, 0.7884, 0.2234], ["O", 0.8405, 0.6014, 0.0139], ["O", 0.1639, 0.4078, 0.4798], ["Ga", 0.4928, 0.2131, 0.9169], ["O", 0.4998, 0.8083, 0.8041], ["O", 0.4586, 0.1904, 0.608], ["O", 0.8905, 0.1733, 0.806], ["O", 0.7515, 0.8511, 0.4851], ["O", 0.6582, 0.4939, 0.0944], ["O", 0.8878, 0.0344, 0.9993], ["O", 0.426, 0.9862, 0.4399], ["O", 0.8131, 0.2639, 0.41], ["Ga", 0.4779, 0.8416, 0.4086], ["Ga", 0.7763, 0.7022, 0.4191], ["O", 0.7049, 0.2896, 0.2247], ["Ga", 0.6915, 0.3414, 0.0737], ["Ga", 0.2291, 0.5494, 0.5041], ["O", 0.5664, 0.0884, 0.8505], ["Ga", 0.2235, 0.9731, 0.7595], ["O", 0.2283, 0.805, 0.7822], ["O", 0.0966, 0.1871, 0.9841], ["O", 0.4751, 0.3264, 0.8126], ["Ga", 0.5152, 0.6098, 0.5437], ["O", 0.5233, 0.9898, 0.0944], ["O", 0.5912, 0.2289, 0.0381], ["In", 0.3498, 0.4496, 0.7619], ["Ga", 0.8842, 0.0273, 0.1661], ["Ga", 0.2838, 0.5815, 0.9991], ["O", 0.716, 0.2584, 0.6831], ["O", 0.4818, 0.498, 0.2625], ["Ga", 0.1668, 0.088, 0.4776], ["O", 0.1863, 0.0757, 0.6269], ["O", 0.2458, 0.3809, 0.915]]}, "structure_after_r2scan": {"lattice_angstrom": [[11.465, -0.096, 0.274], [-0.096, 11.684, 0.09], [0.274, 0.09, 11.895]], "sites_fractional": [["In", 0.6525, 0.8647, 0.1387], ["O", 0.0564, 0.1956, 0.4441], ["O", 0.3105, 0.3637, 0.304], ["O", 0.8766, 0.4614, 0.2129], ["O", 0.4187, 0.4791, 0.0447], ["O", 0.8706, 0.6408, 0.5312], ["O", 0.0126, 0.6844, 0.6889], ["Ga", 0.5015, 0.0457, 0.5586], ["O", 0.3815, 0.9793, 0.6841], ["O", 0.8797, 0.0828, 0.5976], ["O", 0.3853, 0.5253, 0.4843], ["O", 0.0342, 0.9381, 0.1778], ["O", 0.0018, 0.882, 0.5656], ["O", 0.1296, 0.9736, 0.381], ["Ga", 0.1072, 0.3835, 0.6369], ["O", 0.6103, 0.9755, 0.654], ["Ga", 0.9907, 0.1057, 0.8977], ["Ga", 0.1532, 0.022, 0.2302], ["In", 0.5634, 0.3308, 0.6389], ["Ga", 0.7134, 0.9752, 0.3713], ["O", 0.0533, 0.3628, 0.2682], ["Ga", 0.0623, 0.25, 0.1246], ["Ga", 0.912, 0.2185, 0.5187], ["Ga", 0.3594, 0.7722, 0.8801], ["Ga", 0.3838, 0.0884, 0.3221], ["In", 0.7387, 0.0945, 0.7368], ["Ga", 0.6513, 0.8313, 0.6078], ["O", 0.1611, 0.6833, 0.4697], ["O", 0.6122, 0.6082, 0.9079], ["Ga", 0.749, 0.5248, 0.9209], ["Ga", 0.9742, 0.9308, 0.4196], ["Ga", 0.8523, 0.8939, 0.9348], ["O", 0.8126, 0.5223, 0.774], ["O", 0.6022, 0.8721, 0.3176], ["Ga", 0.5341, 0.6453, 0.2962], ["In", 0.8587, 0.344, 0.7658], ["Ga", 0.7784, 0.5719, 0.1626], ["O", 0.8269, 0.9418, 0.7811], ["O", 0.7756, 0.372, 0.9402], ["O", 0.8374, 0.8596, 0.1371], ["Ga", 0.5279, 0.5998, 0.0461], ["O", 0.2833, 0.174, 0.4096], ["Ga", 0.956, 0.9733, 0.6848], ["O", 0.9534, 0.3394, 0.6053], ["Ga", 0.8711, 0.3094, 0.2683], ["O", 0.1048, 0.5933, 0.9149], ["Ga", 0.3823, 0.012, 0.055], ["O", 0.6988, 0.8417, 0.9601], ["O", 0.2554, 0.3241, 0.6695], ["O", 0.8704, 0.0095, 0.3427], ["Ga", 0.1648, 0.2981, 0.3621], ["Ga", 0.4817, 0.9698, 0.7986], ["O", 0.3593, 0.9345, 0.924], ["Ga", 0.0211, 0.7225, 0.5256], ["Ga", 0.6465, 0.2323, 0.3718], ["O", 0.3748, 0.1685, 0.0061], ["O", 0.7202, 0.0386, 0.2029], ["O", 0.5601, 0.3416, 0.452], ["O", 0.3874, 0.7011, 0.0193], ["Ga", 0.1516, 0.6625, 0.7657], ["O", 0.1665, 0.1787, 0.2123], ["O", 0.0627, 0.0017, 0.7958], ["Ga", 0.9872, 0.6754, 0.9937], ["Ga", 0.3053, 0.1774, 0.666], ["O", 0.2122, 0.5255, 0.1345], ["O", 0.5143, 0.5039, 0.6613], ["O", 0.7207, 0.7358, 0.7111], ["O", 0.9615, 0.7807, 0.3736], ["Ga", 0.855, 0.6442, 0.6867], ["Ga", 0.095, 0.4295, 0.9147], ["O", 0.5124, 0.1732, 0.2759], ["O", 0.5118, 0.7675, 0.5548], ["O", 0.6357, 0.0903, 0.4519], ["O", 0.3185, 0.6075, 0.8419], ["O", 0.022, 0.6598, 0.1453], ["Ga", 0.6422, 0.7533, 0.851], ["O", 0.4057, 0.7212, 0.3428], ["O", 0.6281, 0.6157, 0.4228], ["Ga", 0.6007, 0.1233, 0.1521], ["O", 0.0369, 0.3895, 0.7864], ["Ga", 0.3466, 0.4606, 0.1866], ["O", 0.0351, 0.394, 0.0535], ["O", 0.2737, 0.124, 0.8109], ["Ga", 0.0433, 0.4967, 0.1766], ["O", 0.9204, 0.1889, 0.1731], ["O", 0.8014, 0.6797, 0.2676], ["O", 0.2014, 0.5403, 0.6689], ["Ga", 0.25, 0.2212, 0.9261], ["O", 0.9711, 0.7976, 0.9095], ["Ga", 0.4356, 0.4077, 0.3901], ["O", 0.3155, 0.0029, 0.2035], ["O", 0.591, 0.6928, 0.1544], ["Ga", 0.945, 0.7817, 0.2193], ["O", 0.8411, 0.6075, 0.0157], ["O", 0.157, 0.4135, 0.4821], ["Ga", 0.5081, 0.2143, 0.9121], ["O", 0.5047, 0.8104, 0.8062], ["O", 0.4549, 0.1873, 0.6043], ["O", 0.8817, 0.177, 0.8188], ["O", 0.7477, 0.8455, 0.4805], ["O", 0.6569, 0.4936, 0.0957], ["O", 0.894, 0.0295, 0.0019], ["O", 0.4156, 0.9825, 0.4413], ["O", 0.8101, 0.265, 0.41], ["Ga", 0.4686, 0.8383, 0.4114], ["Ga", 0.7786, 0.6987, 0.419], ["O", 0.7096, 0.2851, 0.2232], ["Ga", 0.6977, 0.3428, 0.0774], ["Ga", 0.2271, 0.5538, 0.5071], ["O", 0.5742, 0.0893, 0.8417], ["Ga", 0.2237, 0.9715, 0.7551], ["O", 0.2289, 0.8054, 0.7883], ["O", 0.1007, 0.1825, 0.9804], ["O", 0.4747, 0.3227, 0.8073], ["Ga", 0.5124, 0.6067, 0.5423], ["O", 0.5324, 0.9934, 0.092], ["O", 0.5991, 0.2294, 0.0353], ["In", 0.3517, 0.4523, 0.758], ["Ga", 0.8872, 0.0236, 0.1653], ["Ga", 0.2901, 0.5696, 0.9956], ["O", 0.7174, 0.2648, 0.68], ["O", 0.4805, 0.4999, 0.2645], ["Ga", 0.165, 0.0862, 0.4772], ["O", 0.1918, 0.0711, 0.6217], ["O", 0.2493, 0.3813, 0.9111]]}, "run_times": ["r²SCAN and HSE06 on the channel's crystal in our DFT code (8 atoms): 8 s on 16 vCPUs (Intel Xeon).", "melt, quench and vibrations of the glass with PET-MAD, 6 runs (125 atoms): 2,489 to 2,679 s each on 4 vCPUs (AMD EPYC).", "r²SCAN relaxation of the glass in our DFT code, 6 runs (125 atoms): 216 to 1,384 s each on 16 vCPUs (AMD EPYC, Intel Xeon).", "levels of the glass in our DFT code, once with HSE06 and twice with dielectric-dependent PBE0, 6 runs (125 atoms): 397 to 1,315 s each on 16 vCPUs (AMD EPYC, Intel Xeon).", "melt and quench of the insulator on the channel with PET-MAD, 10 runs (295 atoms): 1,410 to 2,205 s each on 16 vCPUs (AMD EPYC).", "r²SCAN relaxation of the stack in our DFT code, 10 runs (391 atoms): 212 to 518 s each on 16 vCPUs (Intel Xeon)."]}